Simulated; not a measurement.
{"title": "Ligand exchange on a hydrogen-ended face, on Si(111), with one H on each top Si atom: SiH₃(NiPr₂) binds at Si–H and loses NiPr₂ as HNiPr₂", "sort": "ligand exchange on a hydrogen-ended face", "process": "Steps of this sort occur in a precursor's half-cycle of atomic layer deposition. These molecules and this surface are one of many combinations that were calculated for comparison, and need not be a working process.", "equation": "Si–H* + SiH₃(NiPr₂) → Si–SiH₃* + HNiPr₂", "notation": "A star marks what is bound to the surface. NiPr₂ is diisopropylamido.", "surface": "Si(111), with one H on each top Si atom", "molecules": ["SiH₃(NiPr₂), (diisopropylamino)silane (DIPAS)", "HNiPr₂, diisopropylamine"], "series": [{"series": "on several surfaces: SiH₃(NiPr₂) binds at X–H and loses NiPr₂ as HNiPr₂", "what_changes": "the surface", "here": "Si(111), with one H on each top Si atom"}], "method": {"slab": "The slab was cut from the bulk crystal, with 3 bilayers and an H-capped back. The lowest bilayer and its H are held. The cell has r²SCAN+rVV10's own lattice constants. For this record DFT relaxed all but the 27 held atoms of the slab's 72 (Si₅₄H₁₈), in a periodic cell of 11.53 by 11.53 Å at 120° (1.15 nm²) that is 30 Å high. Any DFT that went into making the slab beforehand, as for its lattice constants, was done in our DFT code, another plane-wave PAW code.", "dft": "Plane-wave PAW DFT in VASP 6.6.1, with a cutoff of 500 eV, a 2×2 mesh of k-points shifted from Γ by 0.5 and 0.5 of a step, Gaussian smearing of 0.01 eV and a dipole correction. Each gas is one molecule in a box, at the same cutoff. The PAW datasets are VASP's C_GW_new, H_GW, N_GW_new and Si, whose projectors are applied in real space on slabs. Structures were converged on r²SCAN+rVV10's own forces, to 0.03 eV/Å unless a doubt says otherwise, by our optimiser, in which a learned potential only chooses the next point. Each energy is then a single point from a fresh start, with its total moment held at a whole number. Where a closed shell on a slab had orbitals that polarise easily, or a narrow gap, a start with opposed moments was tried too, and a triplet if that won, if the gap was narrow or, in r²SCAN+rVV10, if one atom had filled and empty levels close together. A molecule with a small gap was tried at other total moments. Other methods began from r²SCAN+rVV10's moments, and on a slab kept an open shell's total. The lowest state is given, and that search can miss a lower one. The values in HSE06-D3(BJ), rev-vdW-DF2 and RPBE are such single points on r²SCAN+rVV10's structures, and not those methods' own minima or saddles. RPBE has no dispersion term, so can put a state that dispersion binds, as it does a large adsorbed molecule, far too high. Short launches in RPBE start each run, seed its spins, and print the charges of r²SCAN+rVV10's orbitals, which they then hold still. Their energies and forces, of which VASP can warn, aren't used.", "search": "Paths were searched with the potential PET-MAD (PET-MAD-S 1.6, learned from r²SCAN without spin), with D3(BJ) added. From 1 choice of reacting atoms it relaxed 220 poses with the bonds half made, tried to climb from 33 of them to saddles, and drove the bonds from 20 other starts, and found 31 paths, repeats included. A second learned potential made 139 further searches for saddles and relaxed 200 poses of the adsorbed gas. The path that is given began as the second potential's proposal. 3 of the lowest paths were then tried in DFT. The record gives one that runs downhill from the gas if there is one, and otherwise the lowest, preferring those without side reactions. Each saddle has a negative curvature in DFT, and was followed down on both sides. A lower path, or another reaction altogether, may exist. Any barrier between the gas and the path's start wasn't searched for in DFT.", "clusters": "A value “on a cluster” is the slab's in HSE06-D3(BJ), plus the named method's less HSE06-D3(BJ)'s on C6H27NSi5, which is cut from each structure around the reacting atoms, with H on its 9 cut bonds. A gas is its own cluster. Those runs are PySCF's, all-electron and scalar-relativistic (X2C), with density fitting and no counterpoise correction. The functionals are in x2c-TZVPPall with added diffuse functions, and the VV10 and rVV10 terms are evaluated on densities that were converged without them. Whatever the cluster leaves out, such as most of a molecule's binding by dispersion, stays the hybrid's. As a test of the cut, the change from r²SCAN+rVV10 to HSE06-D3(BJ) in the barrier differs by 0.03 eV between cluster and slab, or 2% of that value. In six other cases, ωB97M-V's values on a cluster lay a mean 0.07 eV (6%) from its values on the whole slab in our DFT code, mostly binding more, and 0.19 eV (25%) for one adsorption.", "zero_point_terms": "They are harmonic, from the vibrations of 14 atoms at and around the reacting bonds, with all the others held. Each is for r²SCAN+rVV10's own states, and needn't suit a method whose value is between others. None is given for a value whose free molecule isn't wholly among those atoms. DFT's are from central differences of 0.03 Å, which soften the turning of an X–H, so that a free H₂'s or HF's reads up to about 200i cm⁻¹. "}, "known_errors": ["This sort of step hasn't been checked against measurements. Where 17 of our saddles' energies from the gas were set against experiments, mostly for small molecules on silicon and metals, r²SCAN+rVV10 was off by 0.38 eV on average (70% of their mean size), and too low in 16. On the same structures the error was 0.30 eV (55%) in rev-vdW-DF2, 0.28 eV (51%) in RPBE. These checks, and any counts of repeated searches, are from calculations in our DFT code, another code. On our DFT code's structures for 81 cases, VASP's barriers and energies differed from that code's by a mean 0.016 eV in r²SCAN+rVV10 (1.4% of their mean size), by 0.009 eV or less in HSE06-D3(BJ) and RPBE (under 1%), and by 0.031 eV in rev-vdW-DF2 (3%). In the 38 quickest of 64 cases that were repeated whole, r²SCAN+rVV10's values differed by a median 0.013 eV (1%). But three of those searches ended with another path or site, and had values up to fourfold, or 1.5 eV, apart.", "In 97 random steps of this kind, searched with one potential, a second search with twice the tries found a path more than 0.1 eV lower, or one with no barrier, in 16, where barriers averaged 0.9 eV. Three slower ones hadn't ended, and neither search can find a mechanism that wasn't among its routes.", "In our DFT code, a finer k-mesh moved barriers and reaction energies by under 0.01 eV on average (under 1%), and by 0.17 eV at most.", "Energies are electronic ones, extrapolated to no smearing, with no zero-point, thermal or entropy terms and no spin–orbit coupling. They hold for this slab and coverage, and the slab's size wasn't varied for this case."], "doubts": ["Some of these results are doubtful; see the notes after them."], "reacting_bonds": {"site_and_mechanism": "at a SiH bonded to three Si, with that group's own hydrogen", "bonds_to_form": ["H67–N80", "Si73–Si49"], "bonds_to_break": ["Si49–H67"], "bonds_free_to_break_or_stay": ["Si73–N80"]}, "outcome": "Two saddles were found on the path.", "values": [{"quantity": "barrier", "definition": "The energy of saddle 2 less that of the path's start. It's the path's largest rise from a minimum to a later saddle. In RPBE, another of the path's saddles or minima gives a larger value, which is the one given.", "eV": {"r²SCAN+rVV10": 1.04, "HSE06-D3(BJ)": 0.97, "rev-vdW-DF2": 0.98, "RPBE": 1.31, "ωB97M-V on a cluster": 1.19}, "agreement": "The slab's 3 methods with dispersion span 0.07 eV, or 7% of r²SCAN+rVV10's value.", "zero_point_term_to_add_eV": {"r²SCAN+rVV10": 0.1}}, {"quantity": "saddle's energy from the gas", "definition": "The energy of saddle 2 less that of the reactants apart. It's negative where the saddle lies below the gas's level. In RPBE, another of the path's saddles or minima gives a larger value, which is the one given.", "eV": {"r²SCAN+rVV10": 0.63, "HSE06-D3(BJ)": 0.42, "rev-vdW-DF2": 0.54, "RPBE": 1.66, "ωB97M-V on a cluster": 0.68}, "agreement": "The slab's 3 methods with dispersion agree on the sign, and span 0.21 eV, or 33% of r²SCAN+rVV10's value. RPBE, without dispersion, has the same sign as r²SCAN+rVV10."}, {"quantity": "reverse barrier", "definition": "The energy of saddle 2 less that of the path's end. It's the largest such rise on the way back from the path's end. In RPBE, another of the path's saddles or minima gives a larger value, which is the one given.", "eV": {"r²SCAN+rVV10": 0.94, "HSE06-D3(BJ)": 0.97, "rev-vdW-DF2": 0.92, "RPBE": 1.36, "ωB97M-V on a cluster": 1.02}, "agreement": "The slab's 3 methods with dispersion span 0.05 eV, or 5% of r²SCAN+rVV10's value.", "zero_point_term_to_add_eV": {"r²SCAN+rVV10": 0.04}}, {"quantity": "largest rise", "definition": "Each method's own largest rise from one state to a later one, between the reactants and the products, among the states that it calculated. In r²SCAN+rVV10 it's from the path's start to saddle 2.", "eV": {"r²SCAN+rVV10": 1.04, "HSE06-D3(BJ)": 0.97, "rev-vdW-DF2": 0.98, "RPBE": 1.66, "ωB97M-V on a cluster": 1.19}, "agreement": "The slab's 3 methods with dispersion span 0.07 eV, or 7% of r²SCAN+rVV10's value.", "zero_point_term_to_add_eV": {"r²SCAN+rVV10": 0.1}}, {"quantity": "adsorption energy", "definition": "The energy of the path's start less that of the reactants apart. It's negative where the gas binds, before it reacts. Only places near the reacting sites were searched.", "eV": {"r²SCAN+rVV10": -0.41, "HSE06-D3(BJ)": -0.55, "rev-vdW-DF2": -0.44, "RPBE": 0.35, "ωB97M-V on a cluster": -0.52}, "agreement": "The slab's 3 methods with dispersion agree on the sign, and span 0.14 eV, or 34% of r²SCAN+rVV10's value. RPBE, without dispersion, has the opposite sign to r²SCAN+rVV10."}, {"quantity": "reaction energy", "definition": "The energy of the products apart less that of the reactants apart. It's negative where the step releases energy. The surface after was relaxed from this path's end, and may not be in its lowest form.", "eV": {"r²SCAN+rVV10": -0.03, "HSE06-D3(BJ)": -0.21, "rev-vdW-DF2": -0.08, "RPBE": -0.07, "ωB97M-V on a cluster": 0.0}, "agreement": "The slab's 3 methods with dispersion agree on the sign, and span 0.18 eV."}, {"quantity": "reaction energy before anything leaves", "definition": "The energy of the path's end less that of the reactants apart.", "eV": {"r²SCAN+rVV10": -0.3, "HSE06-D3(BJ)": -0.55, "rev-vdW-DF2": -0.38, "RPBE": 0.29, "ωB97M-V on a cluster": -0.34}, "agreement": "The slab's 3 methods with dispersion agree on the sign, and span 0.25 eV, or 83% of r²SCAN+rVV10's value. RPBE, without dispersion, has the opposite sign to r²SCAN+rVV10."}, {"quantity": "desorption energy of what leaves", "definition": "The energy of the products apart less that of the path's end. It includes the surface's relaxation afterwards, and no barrier to it was searched for.", "eV": {"r²SCAN+rVV10": 0.27, "HSE06-D3(BJ)": 0.34, "rev-vdW-DF2": 0.3, "RPBE": -0.36, "ωB97M-V on a cluster": 0.34}, "agreement": "The slab's 3 methods with dispersion agree on the sign, and span 0.07 eV, or 26% of r²SCAN+rVV10's value. RPBE, without dispersion, has the opposite sign to r²SCAN+rVV10."}], "notes": ["A separate search over sites and conformers found no product of this equation alone that lies more than 0.05 eV below this path's.", "No rate is given, since the barrier or the vibrations that were calculated don't support one.", "HSE06-D3(BJ)'s exact exchange is on VASP's coarser grid (PRECFOCK = Fast). "], "states": {"about": "All of these are r²SCAN+rVV10's, unless a key names another method. An atom's number is its place in the cell, and a bonded neighbour is any atom within about 1.3 times the sum of the covalent radii, which at a saddle can be a mere contact. Energies count from the surface before the step, with any arriving gas far away. An imaginary wavenumber is from DFT's curvature along a direction that the optimiser's model gave, so its size is roughly a lower limit. Stiff vibrations are the harmonic ones above 1300 cm⁻¹, of the atoms around the reacting bonds alone. A slab's gap and edges are those of the whole thin slab at its k-points, surface states and underside included, so they aren't the material's own. Those points omit Γ, so they can overstate even the slab's gap, and serve only to compare states. Where a molecule has no bound empty level, its LUMO is a state of its box. The dipole is the whole cell's, and is positive where its positive end is on top. Bader's charges are left out where their basins were doubtful, and on a slab with covalent bonds between like atoms, where their signs can mislead. Hirshfeld's are on another scale, and are usually several times smaller. ", "in_order": [{"state": "the surface before the step", "is": "a minimum", "lengths_Å": {"Si49–H67": 1.5}, "stiff_vibrations_per_cm": [2141], "bonded_neighbours_Å": {"Si49": "H67 1.50, Si40 2.35, Si37 2.35, Si39 2.35", "H67": "Si49 1.50"}, "hirshfeld_charges_e": {"Si49": 0.06, "H67": -0.07}, "gap_eV": {"r²SCAN+rVV10": 1.43, "HSE06-D3(BJ)": 1.85}, "band_edges_from_the_vacuum_eV": {"r²SCAN+rVV10": {"highest_filled": -5.05, "lowest_empty": -3.62}, "HSE06-D3(BJ)": {"highest_filled": -5.28, "lowest_empty": -3.43}}, "dipole_e_Å": 0.0}, {"state": "the arriving gas", "is": "a molecule of SiC₆H₁₇N", "lengths_Å": {"Si73–N80": 1.72}, "stiff_vibrations_per_cm": [1367, 1401, 2144, 2209, 2221, 2992, 3025], "bonded_neighbours_Å": {"Si73": "H75 1.48, H76 1.48, H74 1.49, N80 1.72", "N80": "C78 1.47, C81 1.47, Si73 1.72"}, "hirshfeld_charges_e": {"Si73": 0.33, "N80": -0.18}, "homo_lumo_gap_eV": {"r²SCAN+rVV10": 4.94, "HSE06-D3(BJ)": 5.33}}, {"state": "the path's start", "is": "a minimum", "energy_eV": -0.41, "lengths_Å": {"H67–N80": 2.8, "Si73–Si49": 4.06, "Si49–H67": 1.49, "Si73–N80": 1.71}, "stiff_vibrations_per_cm": [1359, 1395, 2145, 2152, 2198, 2225, 2988, 3016], "bonded_neighbours_Å": {"Si49": "H67 1.49, Si39 2.34, Si40 2.35, Si37 2.35", "H67": "Si49 1.49", "Si73": "H76 1.48, H75 1.49, H74 1.49, N80 1.71", "N80": "C78 1.47, C81 1.47, Si73 1.71"}, "hirshfeld_charges_e": {"Si49": 0.07, "H67": -0.06, "Si73": 0.32, "N80": -0.18}, "gap_eV": {"r²SCAN+rVV10": 1.43, "HSE06-D3(BJ)": 1.85}, "dipole_e_Å": 0.17}, {"state": "saddle 1", "is": "a saddle", "energy_eV": 0.55, "lengths_Å": {"H67–N80": 1.27, "Si73–Si49": 3.54, "Si49–H67": 1.97, "Si73–N80": 1.8}, "angles_deg": {"Si49–H67–N80": 166, "Si73–N80–H67": 92, "H67–Si49–Si73": 35, "N80–Si73–Si49": 65}, "imaginary_wavenumber_per_cm": 950, "bonded_neighbours_Å": {"Si49": "Si39 2.36, Si40 2.36, Si37 2.37", "H67": "N80 1.27", "Si73": "H76 1.47, H75 1.47, H74 1.48, N80 1.80", "N80": "H67 1.27, C78 1.50, C81 1.51, Si73 1.80"}, "hirshfeld_charges_e": {"Si49": -0.06, "H67": 0.03, "Si73": 0.35, "N80": -0.09}, "gap_eV": {"r²SCAN+rVV10": 1.42, "HSE06-D3(BJ)": 1.84}, "dipole_e_Å": 1.05}, {"state": "intermediate 1", "is": "a minimum", "energy_eV": 0.52, "lengths_Å": {"H67–N80": 1.1, "Si73–Si49": 3.49, "Si49–H67": 2.28, "Si73–N80": 1.84}}, {"state": "saddle 2", "is": "a saddle", "energy_eV": 0.63, "lengths_Å": {"H67–N80": 1.03, "Si73–Si49": 2.67, "Si49–H67": 2.69, "Si73–N80": 1.95}, "angles_deg": {"Si49–H67–N80": 117, "Si73–N80–H67": 100, "H67–Si49–Si73": 52, "N80–Si73–Si49": 89}, "bonded_neighbours_Å": {"Si49": "Si39 2.36, Si40 2.36, Si37 2.37, Si73 2.67", "H67": "N80 1.03", "Si73": "H75 1.48, H76 1.49, H74 1.51, N80 1.95, Si49 2.67", "N80": "H67 1.03, C81 1.52, C78 1.52, Si73 1.95"}, "hirshfeld_charges_e": {"Si49": -0.06, "H67": 0.1, "Si73": 0.24, "N80": -0.05}, "gap_eV": {"r²SCAN+rVV10": 1.42, "HSE06-D3(BJ)": 1.84}, "dipole_e_Å": 0.95}, {"state": "the path's end", "is": "a minimum", "energy_eV": -0.3, "lengths_Å": {"H67–N80": 1.02, "Si73–Si49": 2.34, "Si49–H67": 5.25, "Si73–N80": 4.01}, "bonded_neighbours_Å": {"Si49": "Si73 2.34, Si39 2.35, Si40 2.35, Si37 2.35", "H67": "N80 1.02", "Si73": "H75 1.48, H74 1.48, H76 1.49, Si49 2.34", "N80": "H67 1.02, C78 1.47, C81 1.48"}, "hirshfeld_charges_e": {"Si49": 0.0, "H67": 0.08, "Si73": 0.21, "N80": -0.15}, "gap_eV": {"r²SCAN+rVV10": 1.43, "HSE06-D3(BJ)": 1.85}, "dipole_e_Å": 0.11}, {"state": "the surface after the step", "is": "a minimum", "lengths_Å": {"Si73–Si49": 2.34}, "stiff_vibrations_per_cm": [2199, 2212, 2215], "bonded_neighbours_Å": {"Si49": "Si73 2.34, Si40 2.35, Si37 2.35, Si39 2.35", "Si73": "H75 1.48, H74 1.49, H76 1.49, Si49 2.34"}, "hirshfeld_charges_e": {"Si49": 0.0, "Si73": 0.2}, "gap_eV": {"r²SCAN+rVV10": 1.43, "HSE06-D3(BJ)": 1.85}, "band_edges_from_the_vacuum_eV": {"r²SCAN+rVV10": {"highest_filled": -5.05, "lowest_empty": -3.62}, "HSE06-D3(BJ)": {"highest_filled": -5.3, "lowest_empty": -3.45}}, "dipole_e_Å": 0.01}, {"state": "the leaving gas", "is": "a molecule of C₆H₁₅N", "lengths_Å": {"H67–N80": 1.02}, "stiff_vibrations_per_cm": [1303, 1331, 1339, 1485, 2899, 3007, 3440], "bonded_neighbours_Å": {"H67": "N80 1.02", "N80": "H67 1.02, C81 1.46, C78 1.46"}, "hirshfeld_charges_e": {"H67": 0.09, "N80": -0.16}, "homo_lumo_gap_eV": {"r²SCAN+rVV10": 5.0, "HSE06-D3(BJ)": 5.43}}]}, "structures": {"about": "Positions in Å of the reacting groups and the atoms that hold them, with the vacuum along +z. The slab is periodic in its plane, so two bonded atoms may be printed a cell apart. The minima and saddles are r²SCAN+rVV10's.", "the path's start": "Si37 5.77 5.55 13.79; Si39 7.68 2.21 13.76; Si40 9.61 5.55 13.77; Si49 7.69 4.42 14.53; H67 7.71 4.37 16.02; Si73 6.95 6.07 18.17; H74 6.57 7.12 19.16; H75 5.68 5.62 17.53; H76 7.82 6.72 17.16; C77 9.90 3.47 18.32; C78 9.27 4.75 18.87; C79 9.77 5.06 20.28; N80 7.80 4.72 18.79; C81 7.11 3.61 19.45; C82 6.05 4.10 20.43; C83 6.53 2.63 18.43; H84 9.64 2.60 18.92; H85 9.58 3.29 17.29; H86 10.99 3.56 18.33; H87 9.59 5.58 18.22; H88 9.49 4.26 20.98; H89 9.34 6.00 20.65; H90 10.86 5.15 20.30; H91 7.87 3.07 20.04; H92 5.25 4.64 19.90; H93 6.48 4.77 21.18; H94 5.58 3.26 20.95; H95 7.30 2.25 17.77; H96 6.05 1.78 18.93; H97 5.77 3.13 17.82", "saddle 1": "Si37 5.84 5.51 13.83; Si39 7.68 2.28 13.80; Si40 9.55 5.51 13.79; Si49 7.71 4.41 14.80; H67 7.79 4.37 16.76; Si73 6.92 6.18 17.76; H74 6.75 6.92 19.03; H75 5.62 5.76 17.21; H76 7.76 6.96 16.83; C77 10.07 3.53 18.09; C78 9.32 4.84 18.22; C79 9.62 5.54 19.54; N80 7.84 4.66 18.00; C81 7.20 3.59 18.85; C82 6.23 4.15 19.89; C83 6.54 2.56 17.96; H84 9.91 2.86 18.94; H85 9.80 3.01 17.17; H86 11.14 3.74 18.04; H87 9.63 5.49 17.39; H88 9.30 4.93 20.39; H89 9.14 6.52 19.61; H90 10.70 5.69 19.63; H91 8.01 3.11 19.40; H92 5.35 4.61 19.41; H93 6.70 4.89 20.54; H94 5.86 3.33 20.51; H95 7.26 2.12 17.27; H96 6.09 1.77 18.56; H97 5.74 3.01 17.36", "saddle 2": "Si37 5.82 5.52 13.81; Si39 7.67 2.27 13.79; Si40 9.56 5.52 13.79; Si49 7.70 4.42 14.75; H67 8.47 3.36 17.11; Si73 7.28 5.40 17.21; H74 7.27 6.06 18.57; H75 5.86 5.00 17.08; H76 7.78 6.58 16.46; C77 10.76 3.26 18.22; C78 9.79 4.43 18.23; C79 9.90 5.24 19.51; N80 8.37 3.95 17.94; C81 7.75 3.07 19.01; C82 6.88 3.81 20.01; C83 6.96 1.98 18.31; H84 10.62 2.60 19.08; H85 10.67 2.66 17.31; H86 11.78 3.64 18.26; H87 10.02 5.08 17.37; H88 9.73 4.61 20.39; H89 9.20 6.08 19.53; H90 10.92 5.63 19.57; H91 8.60 2.62 19.54; H92 5.99 4.21 19.54; H93 7.40 4.63 20.51; H94 6.57 3.09 20.77; H95 7.59 1.40 17.62; H96 6.54 1.29 19.04; H97 6.14 2.41 17.73", "the path's end": "Si37 5.77 5.54 13.77; Si39 7.69 2.22 13.76; Si40 9.61 5.54 13.76; Si49 7.69 4.43 14.55; H67 7.63 0.02 17.40; Si73 7.72 4.41 16.89; H74 8.90 3.65 17.36; H75 6.48 3.81 17.42; H76 7.83 5.81 17.38; C77 9.47 -0.49 19.24; C78 8.78 0.83 18.86; C79 8.66 1.76 20.05; N80 7.48 0.63 18.19; C81 6.39 0.08 19.02; C82 5.37 1.17 19.35; C83 5.72 -1.08 18.30; H84 8.88 -1.05 19.98; H85 9.60 -1.12 18.36; H86 10.46 -0.30 19.68; H87 9.42 1.33 18.12; H88 8.07 1.32 20.86; H89 8.19 2.71 19.76; H90 9.65 1.99 20.46; H91 6.80 -0.30 19.97; H92 4.91 1.54 18.43; H93 5.85 2.02 19.84; H94 4.59 0.79 20.01; H95 6.42 -1.91 18.14; H96 4.86 -1.45 18.87; H97 5.35 -0.75 17.32"}, "notes_on_the_results": {"doubts": ["Another proposed path, which might be lower, came to nothing in DFT. What stays took another site."]}, "run_times": ["search for the step's paths with the learned potential PET-MAD and D3(BJ) (97 atoms): 3,959 s on 16 vCPUs (AMD EPYC).", "first guesses at the step's saddles with the learned potential PET-MAD and D3(BJ) (97 atoms): 275 s on 16 vCPUs (AMD EPYC).", "searches for saddles and their ends with a learned potential, and not DFT, 3 runs (97 atoms): 11 to 164 s each on one shared H100.", "relaxations with a learned potential, and not DFT, 2 runs (75 to 97 atoms): 13 to 16 s each on one shared H100.", "checks of the proposed structures with the learned potential PET-MAD and D3(BJ), 2 runs (97 atoms): 91 to 218 s each on 8 vCPUs (AMD EPYC, Intel Xeon).", "search for the lowest product with the learned potential PET-MAD and D3(BJ) (97 atoms): 162 s on 16 vCPUs (AMD EPYC).", "single points of a molecule or a capped cluster in HSE06-D3(BJ), ωB97M-V, r²SCAN+rVV10, in a triple-zeta basis, in PySCF, 4 runs (14 to 25 atoms): 47 to 193 s each on 8 vCPUs (AMD EPYC, Intel Xeon).", "single points of a molecule or a capped cluster in HSE06-D3(BJ), ωB97M-V, r²SCAN+rVV10, in a triple-zeta basis, in PySCF, 4 runs (39 atoms): 345 to 397 s each on 16 vCPUs (AMD EPYC, Intel Xeon)."]}